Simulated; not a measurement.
{"material": "amorphous SiO₂/largely crystalline HfO₂ with an oxide layer of 50% Ce and 50% Ge", "family": "dipole layers between amorphous silica and largely crystalline hafnia", "design": {"dopant": "Ge", "codopant": "Ce", "share": 50}, "added_cations_1e14_per_cm2": {"Ce": 3.63, "Ge": 3.63}, "method": "Learned potentials made this structure. NEP89 quenched the two films, and PET-MAD relaxed them, and then, with every mass set to 25 u, melted the middle of the stack at 5000 K, held it at 3200 K for 4.5 ps, cooled it to 1400 K in 9 ps and then to 100 K, and relaxed it. r²SCAN at 500 eV (PAW, Γ point, dipole correction) then relaxed it for up to 12 steps, towards 0.12 eV/Å. Atoms tagged 0 stayed where the potentials put them, and those tagged 2 moved as one body. The undoped stacks' and crystalline oxides' values were calculated beforehand in the DFT code, with the same PAW files. A threshold shift is the vacuum step of a blank, which is the same stack with a layer of HfO₂, less this stack's.", "check_against_measurements": "This method missed its check: for six elements, differences between mean shifts were 0.32 V off, where 0.25 was allowed and predicting no change gives 0.44. That supports a large change's direction, and not its size. The other quantities are unchecked. No measured shift was compared for Ce. No measured shift was compared for Ge.", "limits": "There is no silicon channel, gate metal or fixed charge, and the layer was put at the interface by hand. The potentials have no explicit long-range electrostatics. PET-MAD's energies favour large dipoles more than r²SCAN's do, so it probably exaggerates differences between layers. The slab's free faces can set its gap. The melt's height is fixed by an assumed volume for each oxide, which the added thickness mostly repeats.", "note": "This is one small glass. Its step scatters from glass to glass by 0.6 to 1.2 V, depending on the layer, so only the mean of many is a prediction. A state's shares are as the DFT code divides it among the atoms, and another division would give other shares.", "zero_of_the_shifts": "The blank only adds HfO₂ to HfO₂, which should shift nothing, yet its vacuum step lies 0.26 ± 0.05 V from that of the stack with no layer, for an unknown cause. So the zero of these shifts is unsure by about that much, and those from the blank were mostly more negative than the measured ones.", "threshold_shift_of_all_cells_V": {"mean": -0.392, "standard_error": 0.061, "cells": 122, "mean_from_the_stack_with_no_layer": -0.126}, "r2SCAN": {"vacuum_step_hafnia_less_silica_eV": -2.428, "slab_gap_eV": 0.744, "highest_filled_state_shares": {"O": 0.94, "Si": 0.05, "Hf": 0.0, "Ce": 0.0, "Ge": 0.0}, "lowest_empty_state_shares": {"O": 0.04, "Si": 0.0, "Hf": 0.0, "Ce": 0.96, "Ge": 0.0}, "threshold_shift_V": 1.046, "largest_force_left_eV_per_angstrom": 0.425, "dopants": {"Ce": {"effective_coordination_number": 5.04, "oxygen_bond_angstrom": 2.249, "share_of_its_oxygens_on_Si": 0.37, "share_of_its_oxygens_on_Hf": 0.42}, "Ge": {"effective_coordination_number": 3.95, "oxygen_bond_angstrom": 1.766, "share_of_its_oxygens_on_Si": 0.29, "share_of_its_oxygens_on_Hf": 0.36}}, "Si_O_Si_bridges": 44, "oxygens_on_one_Si": 9, "O_O_bonds": 0}, "structure_from_the_learned_potentials": {"cell_angstrom": [10.5, 10.5, 29.0], "elements": "O O O O O O O O Si O Si O O O Si O Si O O Si O Si O O Si Si Si O O O Si O O O Si O Si O O O Si O O O O O O O O Si Si Si Si O Si O O O O Si O O Si O Si O Si O O O Si Si Hf O O Hf Hf O O O O Hf O O O O O Hf O Hf O O O O Hf O O Hf O Hf O Hf O O O O O O Hf O O O O Hf Hf Hf O Hf O O Hf O O O Hf O Hf O O O Hf Hf O O Hf O Hf O O O Hf O Hf O O O O O Ce O O O O Ge Ge O O Ge O Ce O O Ce O Ge Ce O O", "tags": "001010101101101100101000000111100101010101101000101000101111001110101011212122221212212111121121211212122211222212112122112122122122112111121211111111111111111111111111", "positions_angstrom": [[5.346, 7.885, 5.411], [6.791, 5.822, 5.812], [9.678, 1.491, 9.677], [0.037, 2.566, 6.627], [5.42, 3.695, 11.485], [3.437, 4.273, 8.046], [0.092, 3.25, 11.565], [1.665, 0.792, 5.658], [3.18, 8.286, 11.128], [7.167, 1.495, 10.406], [1.586, 2.216, 6.421], [7.192, 4.881, 9.748], [0.903, 0.844, 11.957], [2.336, 8.826, 7.157], [8.204, 0.765, 9.353], [1.655, 3.614, 9.63], [7.77, 0.373, 6.259], [4.191, 5.452, 5.787], [7.864, 3.593, 11.93], [1.474, 7.513, 7.634], [3.778, 1.64, 12.508], [8.383, 5.905, 6.081], [7.542, 0.557, 7.855], [5.347, 9.317, 7.607], [9.937, 8.491, 5.871], [5.214, 8.133, 8.722], [2.143, 9.734, 5.796], [10.233, 7.65, 12.422], [7.774, 8.534, 12.02], [3.947, 8.226, 9.698], [10.288, 1.695, 11.193], [5.153, 6.782, 7.806], [8.458, 3.424, 7.946], [4.8, 10.388, 14.146], [2.932, 2.97, 8.861], [3.882, 9.55, 11.887], [5.375, 6.476, 6.209], [9.355, 7.43, 10.141], [8.534, 5.994, 7.706], [1.604, 8.474, 11.158], [9.028, 3.075, 6.448], [9.019, 1.319, 12.224], [9.866, 4.793, 9.619], [8.937, 9.77, 5.96], [0.983, 5.797, 11.262], [9.098, 7.178, 5.334], [3.725, 9.862, 5.355], [1.899, 6.135, 6.854], [8.511, 9.781, 9.84], [8.52, 4.809, 8.816], [8.037, 8.353, 10.374], [2.922, 4.879, 6.615], [5.168, 9.394, 5.978], [10.449, 7.977, 7.325], [8.986, 8.265, 13.167], [0.84, 8.941, 5.092], [6.595, 8.038, 9.648], [2.297, 10.197, 13.989], [9.305, 9.56, 14.164], [3.528, 0.125, 13.04], [6.382, 10.398, 5.546], [2.355, 1.893, 7.807], [0.438, 7.321, 10.777], [3.85, 2.379, 10.024], [7.576, 2.006, 11.918], [8.192, 1.866, 5.751], [4.003, 2.937, 11.553], [2.261, 3.598, 5.823], [1.306, 7.155, 9.198], [8.988, 4.465, 5.596], [0.605, 4.4, 10.55], [6.763, 4.585, 11.282], [4.057, 2.349, 23.483], [6.81, 9.118, 18.127], [2.768, 4.102, 23.853], [5.532, 7.577, 18.596], [1.391, 4.101, 22.383], [0.269, 9.352, 22.087], [8.049, 5.845, 21.893], [8.043, 9.346, 21.892], [2.988, 7.209, 15.816], [4.053, 9.349, 23.484], [4.74, 2.584, 15.132], [5.522, 5.85, 22.085], [5.208, 7.6, 23.904], [6.985, 0.585, 20.236], [2.795, 9.35, 21.901], [5.668, 4.202, 18.605], [1.745, 4.085, 20.16], [3.068, 2.538, 16.279], [6.646, 5.972, 12.073], [8.013, 7.598, 23.845], [4.387, 4.08, 20.165], [1.867, 4.374, 16.519], [1.39, 7.602, 22.385], [7.385, 2.6, 17.846], [2.762, 0.6, 23.855], [2.968, 9.387, 19.737], [1.478, 2.114, 15.075], [4.059, 5.849, 23.481], [1.61, 0.676, 20.214], [6.642, 4.101, 22.378], [9.232, 8.644, 17.8], [10.454, 7.602, 23.908], [5.209, 4.1, 23.906], [2.765, 7.602, 23.856], [5.894, 8.212, 15.618], [1.805, 6.008, 18.413], [9.302, 9.349, 23.476], [2.799, 5.853, 21.9], [0.271, 2.352, 22.087], [5.518, 9.352, 22.088], [9.94, 2.693, 18.888], [9.304, 2.351, 23.477], [8.127, 9.287, 19.677], [0.81, 4.175, 18.373], [5.205, 0.601, 23.908], [3.234, 2.266, 19.765], [8.012, 0.602, 23.841], [10.452, 0.601, 23.905], [0.356, 7.505, 18.494], [9.8, 5.467, 18.727], [8.015, 4.103, 23.854], [1.653, 7.647, 20.25], [6.635, 0.602, 22.376], [8.046, 2.359, 21.893], [0.414, 0.749, 18.481], [0.274, 5.853, 22.092], [10.456, 4.099, 23.907], [4.108, 0.547, 19.83], [1.388, 0.601, 22.383], [9.303, 5.849, 23.479], [6.928, 0.735, 15.771], [6.935, 5.931, 18.267], [6.638, 7.601, 22.375], [4.029, 8.822, 18.021], [3.139, 5.907, 19.868], [9.466, 0.645, 16.921], [8.993, 2.512, 15.058], [2.797, 2.348, 21.901], [8.227, 5.984, 19.803], [5.519, 2.352, 22.088], [8.178, 2.124, 19.768], [4.225, 7.637, 20.158], [1.361, 9.395, 18.267], [3.248, 0.601, 16.62], [3.639, 6.982, 12.046], [8.074, 7.416, 14.278], [3.491, 9.21, 15.962], [1.689, 5.62, 14.033], [9.402, 7.655, 20.024], [7.18, 4.025, 20.13], [9.414, 0.37, 19.731], [1.687, 6.023, 15.761], [3.106, 5.56, 13.023], [0.336, 6.866, 16.465], [1.835, 2.272, 18.121], [8.235, 1.85, 16.431], [4.574, 5.625, 14.013], [0.174, 0.973, 14.101], [6.858, 7.603, 20.242], [2.973, 4.08, 12.084], [5.895, 7.218, 13.563], [4.323, 2.886, 17.944], [5.764, 1.324, 14.565], [7.956, 8.911, 16.14], [6.554, 1.564, 13.054], [4.48, 5.808, 18.268]]}, "structure_after_r2SCAN": {"cell_angstrom": [10.5, 10.5, 29.0], "elements": "O O O O O O O O Si O Si O O O Si O Si O O Si O Si O O Si Si Si O O O Si O O O Si O Si O O O Si O O O O O O O O Si Si Si Si O Si O O O O Si O O Si O Si O Si O O O Si Si Hf O O Hf Hf O O O O Hf O O O O O Hf O Hf O O O O Hf O O Hf O Hf O Hf O O O O O O Hf O O O O Hf Hf Hf O Hf O O Hf O O O Hf O Hf O O O Hf Hf O O Hf O Hf O O O Hf O Hf O O O O O Ce O O O O Ge Ge O O Ge O Ce O O Ce O Ge Ce O O", "tags": "001010101101101100101000000111100101010101101000101000101111001110101011212122221212212111121121211212122211222212112122112122122122112111121211111111111111111111111111", "positions_angstrom": [[5.346, 7.885, 5.411], [6.791, 5.822, 5.812], [9.764, 1.472, 9.52], [0.037, 2.566, 6.627], [5.427, 3.664, 11.45], [3.437, 4.273, 8.046], [0.032, 3.237, 11.513], [1.665, 0.792, 5.658], [3.318, 8.133, 11.165], [7.269, 1.407, 10.353], [1.586, 2.216, 6.421], [7.288, 4.85, 9.878], [1.125, 0.938, 11.708], [2.336, 8.826, 7.157], [8.293, 0.713, 9.277], [1.642, 3.532, 9.634], [7.77, 0.373, 6.259], [4.191, 5.452, 5.787], [7.829, 3.397, 12.054], [1.474, 7.513, 7.634], [4.045, 1.458, 12.444], [8.383, 5.905, 6.081], [7.542, 0.557, 7.855], [5.347, 9.317, 7.607], [9.937, 8.491, 5.871], [5.214, 8.133, 8.722], [2.143, 9.734, 5.796], [10.315, 7.565, 12.345], [7.902, 8.59, 11.897], [3.966, 8.218, 9.693], [10.398, 1.688, 11.002], [5.153, 6.782, 7.806], [8.458, 3.424, 7.946], [4.914, 10.209, 14.273], [2.932, 2.97, 8.861], [4.09, 9.313, 11.998], [5.375, 6.476, 6.209], [9.427, 7.373, 10.098], [8.534, 5.994, 7.706], [1.755, 8.348, 11.244], [9.028, 3.075, 6.448], [9.203, 1.187, 12.065], [9.913, 4.802, 9.554], [8.937, 9.77, 5.96], [1.098, 5.732, 11.218], [9.098, 7.178, 5.334], [3.725, 9.862, 5.355], [1.899, 6.135, 6.854], [8.668, 9.724, 9.696], [8.52, 4.809, 8.816], [8.122, 8.332, 10.272], [2.922, 4.879, 6.615], [5.168, 9.394, 5.978], [10.449, 7.977, 7.325], [9.087, 8.289, 13.002], [0.84, 8.941, 5.092], [6.64, 8.045, 9.604], [2.407, 10.208, 13.884], [9.541, 9.575, 13.988], [3.768, -0.018, 13.04], [6.382, 10.398, 5.546], [2.355, 1.893, 7.807], [0.528, 7.279, 10.744], [3.886, 2.3, 9.958], [7.707, 1.802, 11.869], [8.192, 1.866, 5.751], [4.09, 2.782, 11.49], [2.261, 3.598, 5.823], [1.344, 7.172, 9.2], [8.988, 4.465, 5.596], [0.607, 4.376, 10.507], [6.825, 4.485, 11.39], [4.688, 2.435, 23.177], [7.358, 9.263, 17.874], [3.399, 4.188, 23.547], [6.077, 7.666, 18.047], [2.022, 4.187, 22.077], [0.9, 9.437, 21.781], [8.68, 5.93, 21.586], [8.674, 9.432, 21.586], [3.785, 7.235, 15.224], [4.684, 9.435, 23.178], [5.2, 2.457, 14.963], [6.153, 5.936, 21.779], [5.838, 7.685, 23.598], [7.572, 0.656, 19.951], [3.426, 9.435, 21.594], [6.224, 4.261, 18.291], [2.324, 4.196, 19.885], [3.48, 2.678, 15.975], [6.76, 5.813, 12.304], [8.644, 7.684, 23.539], [4.987, 4.16, 19.875], [2.386, 4.567, 16.265], [2.021, 7.688, 22.079], [7.886, 2.634, 17.579], [3.393, 0.685, 23.549], [3.606, 9.489, 19.42], [1.888, 2.322, 14.741], [4.69, 5.935, 23.175], [2.202, 0.809, 19.896], [7.273, 4.187, 22.072], [9.787, 8.699, 17.586], [11.085, 7.688, 23.602], [5.84, 4.186, 23.6], [3.396, 7.688, 23.55], [6.469, 7.697, 15.939], [2.372, 6.129, 18.176], [9.933, 9.435, 23.17], [3.43, 5.939, 21.594], [0.902, 2.438, 21.781], [6.149, 9.438, 21.782], [10.485, 2.841, 18.65], [9.935, 2.436, 23.171], [8.693, 9.359, 19.399], [1.356, 4.326, 18.126], [5.836, 0.687, 23.602], [3.802, 2.378, 19.448], [8.643, 0.688, 23.535], [11.083, 0.686, 23.599], [0.927, 7.618, 18.348], [10.351, 5.679, 18.291], [8.646, 4.189, 23.548], [2.249, 7.792, 19.969], [7.266, 0.687, 22.07], [8.676, 2.444, 21.587], [0.984, 0.925, 18.209], [0.905, 5.938, 21.786], [11.087, 4.185, 23.601], [4.697, 0.659, 19.488], [2.019, 0.687, 22.077], [9.934, 5.934, 23.173], [7.349, 0.603, 15.654], [7.498, 5.952, 17.949], [7.269, 7.687, 22.069], [4.474, 8.918, 17.592], [3.778, 6.003, 19.566], [10.024, 0.764, 16.627], [9.24, 2.508, 14.735], [3.428, 2.433, 21.595], [8.762, 6.079, 19.483], [6.15, 2.438, 21.781], [8.737, 2.208, 19.489], [4.806, 7.757, 19.736], [1.895, 9.528, 18.004], [3.312, 0.738, 16.402], [3.842, 6.749, 11.926], [8.256, 7.462, 14.174], [3.118, 9.279, 15.919], [1.837, 5.748, 13.845], [9.986, 7.723, 19.828], [7.764, 4.118, 19.834], [9.984, 0.474, 19.417], [2.362, 6.193, 15.461], [3.173, 5.354, 12.788], [1.347, 7.46, 16.185], [2.344, 2.487, 17.852], [8.641, 1.813, 16.174], [4.56, 5.125, 13.913], [0.462, 1.178, 13.836], [7.443, 7.655, 19.894], [2.937, 3.804, 12.027], [5.895, 6.792, 13.97], [4.827, 2.982, 17.626], [6.068, 1.059, 14.504], [8.468, 8.894, 15.916], [6.755, 1.082, 12.93], [5.023, 5.835, 17.926]]}, "run_times": ["melt and quench of 2 cells with the learned potential PET-MAD, 64 runs (168 atoms): 2,917 to 5,629 s each on 4 vCPUs (AMD EPYC, Intel Xeon).", "r²SCAN relaxation, 128 runs (168 atoms): 474 to 12,619 s each on 16 vCPUs (AMD EPYC, Intel Xeon).", "HSE06 single point, 4 runs (168 atoms): 518 to 1,249 s each on 16 vCPUs (AMD EPYC, Intel Xeon)."]}